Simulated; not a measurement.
{"formula": "V1.25Al0.75O3", "space_group": "C2/c", "property": "random alloy", "of": {"alloy": "(V1-xAlx)2O3", "x": 0.375}, "method": {"name": "r²SCAN+U (U = 1 eV on V) on a special quasirandom cell of 60 atoms, at 0 K and without the entropy of mixing; the gap is HSE06's without spin–orbit coupling, from that cell's highest filled level to its lowest empty one", "program": "The DFT code, and icet 4.0 for the arrangement", "known_error": "In our tests on seven magnetic oxides of Ti or V, HSE06's gap was 0.9 to 2.2 eV wider than the measured one."}, "notes": ["The gap is that of one small arrangement, whose outermost levels may lie on a few atoms, so it can differ in a larger cell.", "r²SCAN+U can choose the wrong magnetic order for an end member, or give one to a crystal that really has none.", "The distances are means over each shared site's 6 nearest atoms.", "The formation energy is relative to V's fitted energy, fcc Al and O₂'s fitted energy.", "Our list of phases has no other structure of this formula, so none was compared."], "values": {"band_gap_eV": 2.47, "mixing_energy_meV_per_atom": 33.7, "interaction_parameter_eV_per_shared_site": 0.359, "formation_energy_eV_per_atom": -2.813, "net_spin_moment_μB_per_atom": null, "mean_sizes_of_spin_moments_in_atomic_spheres_μB": {"V": 1.46}, "density_g_per_cm3": 4.59, "volume_Å3_per_atom": 9.55, "volume_above_vegards_law_percent": 0.5, "mean_nearest_neighbour_distances_Å": {"V–O": 2.02, "Al–O": 1.94}}, "structure": {"cell": {"a": 8.514, "b": 4.964, "c": 5.373, "beta": 122.75}, "sites": [[{"V": 0.625, "Al": 0.375}, "8f", 0.0999, 0.2488, 0.0535], ["O", "4e", 0, 0.0609, 0.25], ["O", "8f", 0.1524, 0.4013, 0.7523]], "relaxed_in": "r²SCAN+U", "starting_structure": "one between the relaxed V2O3 and Al2O3, both begun in the structure of V2O3, which is a measured one from the Crystallography Open Database"}, "ground_state": {"method": "r²SCAN+U", "program": "dft", "energy_above_hull_meV_per_atom": 34}, "notes_on_the_results": {"notes": ["The cell's spins were started in the antiferromagnetic order that was found for V2O3, with its ions' orbitals filled as in the end members. No other start was tried, so a lower state may exist, and a real alloy's spins may be disordered. The mixing energy is taken from each end member's own lowest state, which for Al2O3 has no moments.", "The cell's net moment of 0.03 μB per atom doesn't count as a value, since it depends on how this one arrangement shares the atoms between the two directions of spin.", "The structure is the supercell's average, in V2O3's symmetry, and the atoms lie up to 0.14 Å from its sites. A learned potential took the relaxation's first steps, and DFT finished it."]}, "run_times": {"this_property": ["r²SCAN+U single point, 13 runs: from 5 s (10 atoms, 320 k-points, light settings) to 16 s (10 atoms, 108 k-points, spin-polarised) on 4 vCPUs, summing to 2.4 min.", "r²SCAN+U single point, 13 runs (spin-polarised): from 6 s (20 atoms, 200 k-points, light settings) to 4.4 min (60 atoms, 72 k-points) on 16 vCPUs, summing to 6.9 min.", "r²SCAN+U search for the lowest filling of the orbitals, 3 runs (spin-polarised, light settings): from 11 s (20 atoms, 18 k-points) to 63 s (10 atoms, 3×3×3 k-mesh) on 4 vCPUs, summing to 97 s.", "r²SCAN+U relaxation (10 atoms, 432 k-points, spin-polarised, 5 steps): 16 s on 4 vCPUs (Intel Xeon 6975P-C).", "r²SCAN+U relaxation, 5 runs (spin-polarised): from 18 s (20 atoms, 90 k-points, 10 steps) to 4.6 min (60 atoms, 36 k-points, 6 steps) on 16 vCPUs (AMD EPYC), summing to 6.2 min.", "r²SCAN+U single point with band energies, 8 runs (spin-polarised): from 7 s (20 atoms, 200 k-points, bands at 8 k-points) to 7.2 min (60 atoms, 72 k-points, bands at 85 k-points) on 16 vCPUs (AMD EPYC), summing to 19 min.", "The learned potential PET-MAD, first guess at the structure, which DFT may not use (20 atoms): 20 s on 4 vCPUs (AMD EPYC).", "r²SCAN single point, 3 runs: from 12 s (10 atoms, 448 k-points) to 15 s (20 atoms, 60 k-points, spin-polarised) on 4 vCPUs (AMD EPYC), summing to 40 s.", "r²SCAN single point (20 atoms, 224 k-points): 9 s on 16 vCPUs (AMD EPYC).", "r²SCAN relaxation (20 atoms, 60 k-points, 5 steps): 6 s on 16 vCPUs (AMD EPYC).", "r²SCAN relaxation, 2 runs (20 atoms): 8 s (36 k-points, 2 steps) and 12 s (48 k-points, 7 steps) on 4 vCPUs (AMD EPYC).", "r²SCAN single point with band energies (10 atoms, 448 k-points, bands at 213 k-points): 6 s on 16 vCPUs (AMD EPYC).", "r²SCAN single point with band energies (10 atoms, 448 k-points, bands at 5 k-points): 11 s on 4 vCPUs (AMD EPYC).", "The learned potential PET-OMat, relaxations of the shaken end members, with the choice of their supercell (60 atoms): 31 s on 4 vCPUs (AMD EPYC).", "icet and the learned potential PET-OMat, search for a special quasirandom structure, and its relaxation to start DFT from (60 atoms): 37 s on 4 vCPUs (Intel Xeon).", "r²SCAN+U relaxation, unconverged (60 atoms, 36 k-points, spin-polarised, 6 steps): 8.7 min on 16 vCPUs (AMD EPYC).", "HSE06 single point with band energies (60 atoms, 18 k-points, bands at 2 k-points, spin-polarised): 3.7 min on 32 vCPUs (AMD EPYC).", "Together these used 13 vCPU-hours.", "Its runs, timed or not, include those on its pure end members."]}}